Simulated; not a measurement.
{"step": "MoO(CH3)Cl3* → MoOCl3* + CH3*", "face": "Mo(321)", "about": "Part of a network of reactions for the thermal atomic layer deposition of Mo on itself. The slab was cut from the crystal at rev-vdW-DF2's lattice (a = 3.149 Å), and is 8.2 Å thick, with its lowest 45% of atoms held. It has narrow (110) terraces, between close-packed steps. In rev-vdW-DF2's tests of this slab with Cl, CO and an adatom, a finer k-mesh than the energies' moved an energy of adsorption by up to 0.02 eV (0.9%), a wider cell (where the site was the same) by 0.010 eV (0.5%), and more held layers by 0.007 eV (0.4%), where the percentages are of those energies' mean size.", "method": "Plane-wave PAW DFT in our DFT code. rev-vdW-DF2 made the structures and vibrations, from starts that learned potentials proposed, and r²SCAN+rVV10, optB88-vdW and RPBE are single points on those structures. optB88-vdW is close kin to rev-vdW-DF2, so their agreement shows little, and RPBE has no dispersion, so it binds large fragments too weakly. A star marks what is adsorbed. Each fragment is alone in its cell on a clean face, where a film that grows is crowded and rough. Energies are electronic, with no zero-point energy unless they say so. The slab is Mo66, with its lowest 30 atoms held, in a cell of 1.11 nm² by 25 Å, with a dipole correction. Its k-mesh is 2×2 shifted for structures and 3×3 for energies, which are extrapolated from a Gaussian smearing of 0.2 eV. Each energy had a search for lower electronic states. rev-vdW-DF2's also tested for a magnet, and the other methods have spin only where it found one. Reactants and products are each at their lowest found, and apart, from runs that aren't among those timed here. For a metal complex that any cycle doses, a whole silane, H2, O2, O3 and N2O, that is only among the forms in which it lands from the gas.", "search": "The learned potential PET-MAD began 36 scans and 80 guesses with the bonds half made, and refined the lowest.", "known_errors": ["Against 9 binding energies of H, O and small molecules on Ru, Rh and Ir, derived from measurements, the mean absolute error was 0.33 eV (29% of the mean size) in rev-vdW-DF2, 0.49 (43%) in r²SCAN+rVV10, 0.33 (29%) in optB88-vdW and 0.29 (25%) in RPBE. In rev-vdW-DF2, all of them were too strong. RPBE's error is mostly that of NH₃ and two alkanes, which it binds too weakly or not at all. In rev-vdW-DF2, 7 differences between them of over 0.2 eV (0.61 on average) were 25% off, and 100% had the right sign. So rev-vdW-DF2 missed our pass mark (0.2 eV and 25%, with differences under 50% off and 85% right in sign). Trends between faces are barely tested. No measured case had a halogen, a precursor or a large ligand, or was on Mo or a compound.", "In all 26 whole reactions that were checked against tabulated enthalpies (of metal halides, carbonyls and RuO₄), all four methods put the way from the gaseous precursor to the film too far uphill, by a mean 1.6 to 1.9 eV a molecule (47% to 57% of the mean size). Their spread doesn't show this error, and how it's shared among the steps is unknown.", "A random 162 steps were searched again on PET-MAD alone, about three times as hard and from another seed. In rev-vdW-DF2 its top was over 0.1 eV lower (about 14% of a typical barrier) in 24, and that much higher in 11. Only 10 of the lower ones were converged saddles that lead to the products, and those were at most 0.5 eV lower.", "As a test of the program alone, VASP made r²SCAN+rVV10 single points on the same structures for 1099 steps of smaller fragments without spin. Its barriers differed from our DFT code's by a mean 0.004 eV (0.6% of their mean size), and by at most 0.03."], "outcome": "Its barrier is unknown, which doesn't show that the step is slow. The search with the potential found no path from these reactants to these products.", "reaction_energy_eV": {"rev-vdW-DF2": -1.08, "r²SCAN+rVV10": -1.23, "optB88-vdW": -1.02, "RPBE": -1.14, "range": "0.21 eV, 19% of their mean size (0.21 eV without RPBE)", "signs": "agree"}, "run_times": ["a search for a fragment's poses with the learned potential PET-MAD (75 atoms): 900 s on 16 vCPUs (Intel Xeon).", "a search for a step's saddles with the learned potential PET-MAD (75 atoms): 2,518 s on 16 vCPUs (AMD EPYC)."]}